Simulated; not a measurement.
{"formula": "BaRh2Al9", "space_group": "P6/mmm", "property": "orbital make-up of the electronic states", "method": {"name": "r²SCAN, with Löwdin's projections of the states", "program": "our DFT code", "known_error": "In our tests on 61 crystals, our DFT code and VASP agreed within 0.05 eV on a centre and 1 point on a share nine times in ten, but another choice of orbitals often changes a share by 10 to 60% of itself, and typically moves a centre by 0.1 eV, or by 0.3 for an early metal's d and 0.7 for a metal's p."}, "notes": ["Our DFT code projects the states on free atoms' orbitals, made orthogonal by Löwdin's method, and our own script averages over energy, so counts and shares are approximate.", "A shell's centre is the mean energy of the middle 80% of its filled states, over all its element's atoms, and its marks are the means around their 10% and 90% points. Its count includes its share of the bonds, so a formally empty shell has one too.", "Energies are from the Fermi level, and states are counted down to −12 eV, or −17 for Ba 5p and Al 3p. A shell may have gaps between its marks, so its centre is a mean and needn't be a level. Weight in a distant band can pull a mark far out, and the centre too.", "Densities of states are of both spins, and are converged to about 5%, except beside narrow peaks and in dips. Those at the Fermi level are averaged over about 0.1 eV, so beside a steep edge they take in its tail.", "The rest of the states lies in shells that aren't named, such as most elements' outer s, or in no orbital, as between the atoms. Most metals' empty p shells aren't projected on, so their neighbours' counts and shares take in part of that weight.", "The empty d shell of Ba is projected on for the shares, and not for the counts.", "The d shell of Ba is wide enough to take in part of the neighbours' states, so its weight at the Fermi level can be too high.", "These states are calculated without spin–orbit coupling, which would split Ba 5p."], "structure": {"cell": {"a": 8.084, "c": 4.057}, "sites": [["Ba", "1a", 0, 0, 0], ["Rh", "2c", "1/3", "2/3", 0], ["Al", "3f", 0.5, 0, 0], ["Al", "6m", 0.2134, 0.4268, 0.5]], "relaxed_in": "r²SCAN", "starting_structure": "a calculated one from the Open Quantum Materials Database"}, "values": {"filled_shells": {"Ba 5p": {"electrons_per_atom": 5.9, "centre_eV": -14.04, "lower_mark_eV": -14.2, "upper_mark_eV": -13.3}, "Rh 4d": {"electrons_per_atom": 8.5, "centre_eV": -3.9, "lower_mark_eV": -5.5, "upper_mark_eV": -1.9}, "Al 3p": {"electrons_per_atom": 2.2, "centre_eV": -3.5, "lower_mark_eV": -7.8, "upper_mark_eV": -0.8}}, "states_at_the_fermi_level_per_eV_per_atom": 0.13, "mean_states_per_eV_per_atom_in_ranges_from_the_fermi_level": {"−1.5 to 0 eV": 0.36, "−0.3 to 0 eV": 0.16, "0 to 0.3 eV": 0.11, "0 to 1.5 eV": 0.29}, "shares_at_the_fermi_level_percent": {"Al 3p": 62, "Ba 5d": 12, "Rh 4d": 12, "the rest": 15}, "states_at_the_fermi_level_per_eV_per_atom_of_its_element": {"Ba 5d": 0.18, "Rh 4d": 0.088, "Al 3p": 0.1}}, "ground_state": {"method": "r²SCAN", "program": "our DFT code", "energy_above_hull_meV_per_atom": 0, "magnetic_order": "none"}, "notes_on_the_results": {"notes": ["Within 1.5 eV of the Fermi level the density of states, per eV and atom and averaged over about 0.1 eV, is highest (0.56) at the lower end of that range. Within 1.5 eV of the Fermi level it is lowest (0.081) at +0.45 eV."]}, "run_times": {"this_property": ["Our DFT code, r²SCAN single point with density of states, 2 runs (12 atoms, 225 k-points, 1,600-point k-mesh for the density of states): 10 to 14 s each on 16 vCPUs (AMD EPYC).", "Of these, the runs added for the analysis of the shells (methods run: r²SCAN) used 3.7 vCPU-minutes.", "Of these, the runs added for the analysis of the Fermi level (methods run: r²SCAN) used 2.7 vCPU-minutes.", "A calculation may also rest on runs that weren't added for it."]}}